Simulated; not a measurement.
{"step": "O–H → H on another O, sought towards the channel's middle, in a cell of charge +1", "site": "one of the stack's own O atoms", "place": "0.5 Å into the amorphous SiO₂ from interface 2, amorphous InGaZnO₄ over amorphous SiO₂", "stack": "amorphous SiO₂ on amorphous InGaZnO₄ (model 2)", "series": ["a proton's hop in amorphous SiO₂, towards the channel's middle, in a stack of amorphous SiO₂ on amorphous InGaZnO₄ (model 2), by its depth at interface 2, amorphous InGaZnO₄ over amorphous SiO₂"], "model": "The clean cell has 245 atoms and is 11.0 × 11.0 Å in the plane. It repeats 14 Å of amorphous InGaZnO₄ and 13 Å of amorphous SiO₂, with no vacuum. The periodic stack has 14 Å of amorphous InGaZnO₄ and 13 Å of amorphous SiO₂, with two abrupt interfaces and no hydrogen. Both glasses were melted and quenched together, with walls to keep their cations from mixing, on the learned potential NEP89, and then annealed on the learned potential PET-MAD, while a restraint kept the layers from polarising along the normal. This one was chosen from 8 that r²SCAN relaxed, by their energies, gaps, built-in fields and odd coordinations. r²SCAN aged it by keeping whichever of 280 local disturbances lowered it, and relaxed its atoms and its period at a fixed area. It is one model of many possible local structures.", "method": "Plane-wave PAW DFT in our DFT code, with waves that fade out about a cutoff of 510 eV and end at 561, the one k-point (¼, ¼, ¼) and 0.01 eV of Gaussian smearing. A model of springs sketched routes for this step, with its possible partners and the sides from which they meet. A learned potential followed those, and proposed 3 routes. The meta-GGA r²SCAN took a single point at each one's top, and relaxed the ends of the lowest 2, with all atoms free in a fixed lattice. It ran a climbing-image nudged elastic band of five inner images on 1 of them. The screened hybrid HSE06 then relaxed that route's ends and band again. The values in the double range-separated hybrid HISS are single points on HSE06's structures. A charge's periodic images are removed by this study's own solution of Komsa and Pasquarello's model for layered dielectrics. A band edge is the bulk's in the same functional, lined up by the potential in its layer. Every functional's start, top and end were solved with a search for lower electronic states. This is one step at one site of one model, and another mechanism can be lower. The energies have no vibrations, tunnelling or temperature.", "known_errors": "Against 10 measured activation energies of H₂'s reaction with dangling bonds and of the H's loss, with zero-point terms, HSE06 was 0.35 eV off on average (16% of their size). That missed our marks, but beat predicting no change between like cases. The others' mean misses were: HISS 0.36 eV (17%), r²SCAN 0.39 eV (18%). At the Si and Ge of a channel, its barriers counted from H₂ in the gas were on average 0.33 eV too low (21%), and its energies to free an H atom 0.48 eV too high (18%). Some of the measured barriers count from H₂ dissolved in the oxide, which could move that first error by 0.1 eV (6%) either way. Those are all in Si, SiGe, SiC or SiO₂, and no other material's, passivant's or step's energy was checked. In 162 cases drawn at random, a wider search from another seed found a top over 0.1 eV lower in r²SCAN for 11, by up to 1.05 eV (65% of its barrier). In 124 cases, VASP's r²SCAN barrier on the same structures differed by 0.01 eV on average (0.9%).", "notes": ["In HSE06 and r²SCAN the start lies under 0.03 eV below the top, and so is hardly a minimum."], "conventions": "The reaction energy is the end's less the start's. Each is this route's own local minimum, with the reactants or the products side by side, and their lowest form can lie well under it. Atoms keep their numbers in the clean stack, but for added ones and the site's own H, which follow those, and z runs across the layers. Each near atom is given in one periodic image, so a bond may cross the cell's edge. An IAO charge is an atom's charge in our DFT code's intrinsic atomic orbitals. This thin cell's gap is wider than the bulk's, so it can hold a carrier on atoms that it would leave in a thick layer.", "bonds_in_HSE06": {"broken": ["O176–H246"], "formed": ["O209–H246"]}, "barrier_eV": {"HSE06": 0.0, "HISS": 0.0, "r²SCAN": 0.0}, "reverse_barrier_eV": {"HSE06": 0.11, "HISS": 0.13, "r²SCAN": 0.1}, "reaction_energy_eV": {"HSE06": -0.11, "HISS": -0.12, "r²SCAN": -0.1}, "agreement_of_the_functionals": {"spread_of_the_barrier": "0.00 eV, where HSE06's barrier is 0.00 eV", "all_give_the_reaction_energy_one_sign": true}, "paths": {"HSE06": {"distance_along_it_angstrom": [0.0, 0.13, 0.24, 0.31, 0.42, 0.52, 0.6], "uncorrected_energy_eV": [0.0, 0.0, -0.01, -0.04, -0.08, -0.09, -0.09], "lengths_angstrom": {"O176–H246": [1.05, 1.12, 1.22, 1.3, 1.4, 1.45, 1.47], "O209–H246": [1.42, 1.3, 1.17, 1.11, 1.05, 1.03, 1.03]}}, "r²SCAN": {"distance_along_it_angstrom": [0.0, 0.11, 0.17, 0.31, 0.39, 0.5, 0.59], "uncorrected_energy_eV": [0.0, 0.0, 0.0, -0.04, -0.06, -0.07, -0.08], "lengths_angstrom": {"O176–H246": [1.06, 1.11, 1.16, 1.3, 1.38, 1.44, 1.46], "O209–H246": [1.42, 1.33, 1.25, 1.12, 1.07, 1.04, 1.04]}}}, "hydrogen's_vibrations_in_r²SCAN": {"moving_atoms_with_all_others_held": ["H246"], "harmonic_modes_per_cm": {"start": [1098, 1450, 1869], "top": [1131, 1245, 1517], "end": [1068, 1348, 2304]}, "note": "The top's unstable mode needs atoms that are held here, so it isn't among these, and the top's zero-point term keeps a mode too many.", "zero_point_energy_to_add_eV": {"barrier": {"H": -0.032, "D": -0.023}, "reverse_barrier": {"H": -0.051, "D": -0.036}, "reaction_energy": {"H": 0.019, "D": 0.013}}}, "electrons_in_HSE06": {"gap of amorphous InGaZnO₄, eV": 2.62, "start": {"iao_charges": {"H246": 0.35, "O176": -0.94, "O209": -1.08}}, "top": {"iao_charges": {"H246": 0.35, "O176": -0.96, "O209": -1.06}}, "end": {"iao_charges": {"H246": 0.35, "O176": -1.06, "O209": -0.99}}}, "ends_in_HSE06": {"start": [{"atom": "H246", "bonds_angstrom": {"O176": 1.054}}, {"atom": "O176", "bonds_angstrom": {"H246": 1.054, "Si142": 1.646, "Zn43": 2.083}, "bond_angles_degrees": [109.2, 109.6, 126.4]}, {"atom": "O209", "bonds_angstrom": {"Zn42": 1.891, "Zn54": 2.084, "In22": 2.167}, "bond_angles_degrees": [89.3, 119.7, 148.0]}], "end": [{"atom": "H246", "bonds_angstrom": {"O209": 1.028}}, {"atom": "O176", "bonds_angstrom": {"Si142": 1.602, "Zn43": 1.959}, "bond_angles_degrees": [127.5]}, {"atom": "O209", "bonds_angstrom": {"H246": 1.028, "Zn42": 1.937, "Zn54": 2.193, "In22": 2.226}, "bond_angles_degrees": [85.7, 90.7, 91.4, 102.7, 117.7, 152.0]}]}, "near_atoms_in_HSE06_angstrom": {"start": {"H246": [0.02, 0.05, -0.03], "O176": [0.46, 0.89, -0.49], "O209": [-0.62, -0.98, 0.71], "Si142": [1.93, 0.47, -1.12], "Zn42": [-2.2, 0.06, 0.67], "Zn54": [-0.05, -0.01, 2.46], "O83": [2.3, -0.95, -0.48], "O236": [-1.22, 1.49, 1.68], "Zn43": [0.04, 2.59, 0.63], "In22": [0.41, -2.8, 0.11], "O189": [1.99, 0.18, 2.2], "O206": [-0.17, -2.73, -1.85], "O61": [2.91, 1.66, -0.48], "O64": [2.04, 0.43, -2.73], "O81": [1.95, -2.59, 1.77], "O123": [1.0, 2.61, -2.41], "O188": [-1.7, -0.93, 3.38], "Si163": [1.02, 1.44, -3.52], "O124": [-0.36, 4.0, -0.66], "O227": [-0.75, -3.73, 1.57], "In35": [-2.24, -2.66, 2.45]}, "top, those over 0.1 Å from the start": {}, "end, those over 0.1 Å from the start": {"H246": [-0.14, -0.25, 0.09]}}, "run_times": ["r²SCAN relaxation in our DFT code (245 atoms): 64 s on 16 vCPUs (AMD EPYC).", "r²SCAN single point with a search for lower states in our DFT code, 4 runs (245 to 246 atoms): 119 to 138 s each on 16 vCPUs (AMD EPYC).", "sketches of the reaction's routes from a model of springs: 3 s on 2 vCPUs (AMD EPYC).", "searches for saddles and their ends with a learned potential, and not DFT (246 atoms): 20 s on one shared H100.", "r²SCAN single point in our DFT code, 3 runs (246 atoms): 37 to 39 s each on 16 vCPUs (AMD EPYC).", "r²SCAN relaxation of a reaction's end in our DFT code, 4 runs (246 atoms): 88 to 128 s each on 16 vCPUs (AMD EPYC).", "r²SCAN elastic band in our DFT code (246 atoms): 496 s on 16 vCPUs (AMD EPYC).", "HSE06 relaxation in our DFT code (245 atoms): 499 s on 16 vCPUs (AMD EPYC).", "HSE06 single point with a search for lower states in our DFT code, 3 runs (245 to 246 atoms): 34 to 42 s each on one H200.", "HSE06 relaxation of a reaction's end in our DFT code (246 atoms): 15 s on one H200.", "HSE06 relaxation of a reaction's end in our DFT code (246 atoms): 16 s on one H100.", "HSE06 elastic band in our DFT code (246 atoms): 78 s on one H100.", "HSE06 single point with a search for lower states in our DFT code (246 atoms): 41 s on one H100.", "HISS single point with a search for lower states in our DFT code, 3 runs (245 to 246 atoms): 51 to 72 s each on one H200.", "HISS single point with a search for lower states in our DFT code (246 atoms): 53 s on one H100.", "r²SCAN displacements of hydrogen in our DFT code, 3 runs (246 atoms): 162 to 227 s each on 16 vCPUs (AMD EPYC)."]}